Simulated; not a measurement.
{"formula": "C10H18CaO5", "space_group": "P-1", "property": "Bader charges", "method": {"name": "r²SCAN+rVV10, with Bader's analysis of the density", "program": "our DFT code", "known_error": "In our tests on over 100 crystals, our DFT code's and VASP's mean charges of an element differed by 0.01 e in the median, and by about 0.3 e at most, in perchlorates, where our DFT code's match a calculation with all the electrons."}, "notes": ["Sites are numbered by element in the order of the structure's list, and are given only where an element's atoms differ by 0.05 e or more.", "A Bader charge is not an oxidation state: in a salt it's usually smaller, and in an alloy it also counts how the atoms share the space.", "Our own script averages the atoms' charges, and gives any maximum of the density on a bond between two like atoms of a non-metal or metalloid to those atoms.", "The remaining notes are on the crystal's structure and ground state.", "The gap in r²SCAN+rVV10 is typically 20 to 30% too narrow, by our tests."], "caution": "The crystal's structure or ground state is in some doubt; see the notes after the results.", "values": {"mean_charges_e": {"Ca": 1.67, "H": 0.07, "C": 0.36, "O": -1.3}, "charges_of_unlike_sites_e": {"H1": -0.02, "H2": -0.02, "H3": -0.02, "H4": 0.02, "H5": -0.01, "H6": 0.02, "H7": -0.01, "H8": 0.02, "H9": 0.03, "H10": -0.01, "H11": 0.0, "H12": -0.01, "H13": 0.04, "H14": 0.61, "H15": 0.0, "H16": -0.02, "H17": -0.02, "H18": 0.62, "C1": 1.7, "C2": 0.03, "C3": 0.03, "C4": 0.03, "C5": -0.01, "C6": 0.01, "C7": 0.03, "C8": 0.04, "C9": 0.03, "C10": 1.72, "O1": -1.32, "O2": -1.32, "O3": -1.32, "O4": -1.26, "O5": -1.3}, "mean_basin_volumes_Å3": {"Ca": 12.0, "H": 6.4, "C": 7.5, "O": 16.5}}, "structure": {"cell": {"a": 5.872, "b": 6.712, "c": 15.573, "alpha": 71.84, "beta": 85.34, "gamma": 81.05}, "sites": [["Ca", "2i", 0.0998, 0.2734, 0.4488], ["H", "2i", -0.0437, 0.858, 0.2069], ["H", "2i", 0.0324, 0.759, 0.8929], ["H", "2i", -0.0077, 0.8116, 0.049], ["H", "2i", 0.0743, 0.7113, 0.7356], ["H", "2i", 0.2036, 0.5154, 0.9378], ["H", "2i", 0.1394, 0.618, 0.2493], ["H", "2i", 0.166, 0.569, 0.0937], ["H", "2i", 0.2379, 0.4653, 0.7813], ["H", "2i", 0.2368, 1.0496, 0.2554], ["H", "2i", 0.3165, 0.9425, 0.9411], ["H", "2i", 0.3617, 0.8879, 0.7862], ["H", "2i", 0.2743, 0.9981, 0.0963], ["H", "2i", 0.4206, 0.8096, 0.2929], ["H", "2i", 0.3688, 0.374, 0.5691], ["H", "2i", 0.5297, 0.643, 0.8305], ["H", "2i", 0.4885, 0.699, 0.9856], ["H", "2i", 0.4511, 0.7565, 0.1393], ["H", "2i", 0.4681, 0.7042, 0.5014], ["C", "2i", 0.1226, 0.8265, 0.3753], ["C", "2i", 0.2116, 0.6851, 0.9064], ["C", "2i", 0.1375, 0.7883, 0.218], ["C", "2i", 0.172, 0.7388, 0.062], ["C", "2i", 0.2511, 0.6345, 0.7513], ["C", "2i", 0.2391, 0.8785, 0.2827], ["C", "2i", 0.309, 0.7728, 0.9726], ["C", "2i", 0.3515, 0.7189, 0.8176], ["C", "2i", 0.2704, 0.8278, 0.1275], ["C", "2i", 0.3881, 0.6575, 0.6628], ["O", "2i", 0.0906, 0.6378, 0.4158], ["O", "2i", 0.0587, 0.9705, 0.4121], ["O", "2i", 0.2865, 0.6279, 0.5988], ["O", "2i", 0.4053, 0.2572, 0.5434], ["O", "2i", 0.4103, 0.3017, 0.3436]], "relaxed_in": "r²SCAN+rVV10", "starting_structure": "a measured one from the Crystallography Open Database"}, "ground_state": {"method": "r²SCAN+rVV10", "program": "our DFT code", "energy_above_hull_meV_per_atom": 56, "magnetic_order": "none"}, "notes_on_the_results": {"notes": ["The remaining notes are on the crystal's structure and ground state.", "The crystal's relaxation moved far from the starting structure.", "Its volume ends 7% smaller than in the measured structure from which it began."]}, "run_times": {"this_property": ["Our DFT code, r²SCAN+rVV10 single point with Bader charges (68 atoms, 72 k-points): 47 s on 16 vCPUs (AMD EPYC)."]}}